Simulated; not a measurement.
{"material": "amorphous Ti₀.₇Ta₀.₃O₂.₁₅ on GaN", "family": "amorphous insulators on GaN and silicon carbide", "design": {"channel": "GaN", "host": "Ti", "guest": "Ta", "share": 0.3, "nitrogen": 0}, "what": "one periodic stack of amorphous Ti₀.₇Ta₀.₃O₂.₁₅ and GaN(0001), with two interfaces", "formula": "Ga120Ta10Ti24H18N120O82", "method": "Quenched from the melt with the learned potential PET-MAD, and partly relaxed in r²SCAN with the channel's inner planes held. The barriers use this stack's line-up, HSE06 edges for the channel, and dielectric-dependent PBE0 edges for the vibrating glass. The channel is two mirrored halves, whose backs are capped with hydrogen and face each other across a gap.", "check_against_measurements": {"summary": "Barriers for holes were compared with 18 photoemission values from three groups, mostly of simple oxides on GaN. A change of insulator within one group's values was 0.63 eV off, against 1.03 eV for predicting no change, but among the metal oxides alone it was hardly better than predicting no change. Barriers for electrons failed the same check (1.6 eV off, no better than no change), and oxynitrides, the interface's own dipole and the other properties are unchecked.", "properties": {"barrier for holes": {"bar": "missed, with an error in a change of 0.63 eV, where 0.5 was allowed and predicting no change gives 1.03", "least_change_taken_as_resolved": "0.65 eV"}}, "failed": {"barrier for electrons": "an error in a change of 1.63 eV, against a bar of 0.50 and 1.60 for predicting no change"}}, "known_limit": "Against 12 measured cases on GaN and SiC, ten of this method's conduction edges were within about 0.8 eV, as often high as low. MgO's was about 3 eV too low, and that of an oxide of Al and Ti 1.5 eV too high. So a change in the barrier for electrons between insulators was no better than predicting none.", "caveats": ["By our own rule, a cell is partly crystallised if its cations' strongest Bragg peak is over half a perfect crystal's. Glassy ones have 0.15 to 0.4 of it, and some lie between.", "The hybrid's gaps of these glasses can miss those of real films by about 2 eV either way. Silica's is 9.9 eV against a measured 8.9 (Afanas'ev and Stesmans, 2000), and MgO's barriers on GaN are 2.3 eV for holes and 0.1 for electrons, against a measured 1.2 and 2.8 (Supardan and colleagues, 2019)."], "against_photoemission": "This very pair wasn't compared. In the check's TiO₂ on GaN, the insulator's conduction edge over the channel's valence edge is 0.53 eV above one group's measured value, and the barrier for holes is 0.34 eV above one group's measured value. This design may miss by another amount.", "quench_ps": 13.8, "partly_crystallised": false, "strongest_bragg_peak_of_the_cations": 0.186, "barriers_ev": {"electrons": 0.558, "holes": 1.165}, "r2scan_gap_at_one_k_point_ev": 2.322, "largest_force_left_ev_angstrom": 0.147, "structure_from_learned_potential": {"lattice_angstrom": [[9.567, 5.524, 0.0], [-9.567, 5.524, 0.0], [0.0, 0.0, 45.726]], "sites_fractional": [["Ga", 0.9996, 0.5004, 0.6137], ["Ga", 0.1633, 0.8319, 0.6139], ["Ga", 0.9969, 0.9968, 0.6145], ["Ga", 0.1702, 0.3372, 0.6154], ["Ga", 0.3309, 0.6682, 0.6136], ["Ga", 0.3353, 0.1676, 0.6149], ["Ga", 0.5017, 0.4949, 0.6112], ["Ga", 0.6656, 0.8301, 0.6117], ["Ga", 0.499, 0.9993, 0.6143], ["Ga", 0.6668, 0.3299, 0.6115], ["Ga", 0.8318, 0.6641, 0.6124], ["Ga", 0.832, 0.1625, 0.6129], ["N", 0.1647, 0.667, 0.5988], ["N", 0.3309, 0.9989, 0.6006], ["N", 0.1655, 0.1664, 0.6017], ["N", 0.3364, 0.5028, 0.5999], ["N", 0.4994, 0.8331, 0.5999], ["N", 0.499, 0.3285, 0.5978], ["N", 0.6663, 0.6643, 0.5982], ["N", 0.8332, 0.9966, 0.5987], ["N", 0.6661, 0.1625, 0.599], ["N", 0.833, 0.4984, 0.5993], ["N", 0.9985, 0.8326, 0.5993], ["N", 0.0006, 0.3325, 0.6009], ["Ga", 0.1663, 0.6671, 0.5567], ["Ga", 0.3329, 1.0, 0.5575], ["Ga", 0.1666, 0.1667, 0.5579], ["Ga", 0.3335, 0.5006, 0.5571], ["Ga", 0.4996, 0.8334, 0.557], ["Ga", 0.4995, 0.3323, 0.5561], ["Ga", 0.6669, 0.6665, 0.5562], ["Ga", 0.8338, 0.9995, 0.5566], ["Ga", 0.6664, 0.1655, 0.5566], ["Ga", 0.8337, 0.5, 0.5567], ["Ga", 0.0002, 0.8336, 0.5569], ["Ga", 0.0005, 0.3334, 0.5575], ["N", 0.0, 0.5, 0.5428], ["N", 0.1667, 0.8333, 0.5428], ["N", 0.0, 0.0, 0.5428], ["N", 0.1667, 0.3333, 0.5428], ["N", 0.3333, 0.6667, 0.5428], ["N", 0.3333, 0.1667, 0.5428], ["N", 0.5, 0.5, 0.5428], ["N", 0.6667, 0.8333, 0.5428], ["N", 0.5, 0.0, 0.5428], ["N", 0.6667, 0.3333, 0.5428], ["N", 0.8333, 0.6667, 0.5428], ["N", 0.8333, 0.1667, 0.5428], ["Ga", 0.0, 0.5, 0.5], ["Ga", 0.1667, 0.8333, 0.5], ["Ga", 0.0, 0.0, 0.5], ["Ga", 0.1667, 0.3333, 0.5], ["Ga", 0.3333, 0.6667, 0.5], ["Ga", 0.3333, 0.1667, 0.5], ["Ga", 0.5, 0.5, 0.5], ["Ga", 0.6667, 0.8333, 0.5], ["Ga", 0.5, 0.0, 0.5], ["Ga", 0.6667, 0.3333, 0.5], ["Ga", 0.8333, 0.6667, 0.5], ["Ga", 0.8333, 0.1667, 0.5], ["N", 0.1667, 0.6667, 0.486], ["N", 0.3333, 1.0, 0.486], ["N", 0.1667, 0.1667, 0.486], ["N", 0.3333, 0.5, 0.486], ["N", 0.5, 0.8333, 0.486], ["N", 0.5, 0.3333, 0.486], ["N", 0.6667, 0.6667, 0.486], ["N", 0.8333, 1.0, 0.486], ["N", 0.6667, 0.1667, 0.486], ["N", 0.8333, 0.5, 0.486], ["N", 0.0, 0.8333, 0.486], ["N", 1.0, 0.3333, 0.486], ["Ga", 0.1667, 0.6667, 0.4432], ["Ga", 0.3333, 1.0, 0.4432], ["Ga", 0.1667, 0.1667, 0.4432], ["Ga", 0.3333, 0.5, 0.4432], ["Ga", 0.5, 0.8333, 0.4432], ["Ga", 0.5, 0.3333, 0.4432], ["Ga", 0.6667, 0.6667, 0.4432], ["Ga", 0.8333, 1.0, 0.4432], ["Ga", 0.6667, 0.1667, 0.4432], ["Ga", 0.8333, 0.5, 0.4432], ["Ga", 0.0, 0.8333, 0.4432], ["Ga", 1.0, 0.3333, 0.4432], ["N", 0.0, 0.5, 0.4292], ["N", 0.1667, 0.8333, 0.4292], ["N", 0.0, 0.0, 0.4292], ["N", 0.1667, 0.3333, 0.4292], ["N", 0.3333, 0.6667, 0.4292], ["N", 0.3333, 0.1667, 0.4292], ["N", 0.5, 0.5, 0.4292], ["N", 0.6667, 0.8333, 0.4292], ["N", 0.5, 0.0, 0.4292], ["N", 0.6667, 0.3333, 0.4292], ["N", 0.8333, 0.6667, 0.4292], ["N", 0.8333, 0.1667, 0.4292], ["Ga", 0.0, 0.5, 0.3864], ["Ga", 0.1667, 0.8333, 0.3864], ["Ga", 0.0, 0.0, 0.3864], ["Ga", 0.1667, 0.3333, 0.3864], ["Ga", 0.3333, 0.6667, 0.3864], ["Ga", 0.3333, 0.1667, 0.3864], ["Ga", 0.5, 0.5, 0.3864], ["Ga", 0.6667, 0.8333, 0.3864], ["Ga", 0.5, 0.0, 0.3864], ["Ga", 0.6667, 0.3333, 0.3864], ["Ga", 0.8333, 0.6667, 0.3864], ["Ga", 0.8333, 0.1667, 0.3864], ["N", 0.1667, 0.6667, 0.3724], ["N", 0.3333, 1.0, 0.3724], ["N", 0.1667, 0.1667, 0.3724], ["N", 0.3333, 0.5, 0.3724], ["N", 0.5, 0.8333, 0.3724], ["N", 0.5, 0.3333, 0.3724], ["N", 0.6667, 0.6667, 0.3724], ["N", 0.8333, 1.0, 0.3724], ["N", 0.6667, 0.1667, 0.3724], ["N", 0.8333, 0.5, 0.3724], ["N", 0.0, 0.8333, 0.3724], ["N", 1.0, 0.3333, 0.3724], ["H", 0.3333, 1.0, 0.3501], ["H", 0.1667, 0.1667, 0.3501], ["H", 0.3333, 0.5, 0.3501], ["H", 0.5, 0.8333, 0.3501], ["H", 0.6667, 0.6667, 0.3501], ["H", 0.6667, 0.1667, 0.3501], ["H", 0.8333, 0.5, 0.3501], ["H", 0.0, 0.8333, 0.3501], ["H", 1.0, 0.3333, 0.3501], ["Ga", 0.9946, 0.495, 0.0021], ["Ga", 0.1648, 0.8354, 0.0007], ["Ga", 0.9999, 0.0008, 0.0005], ["Ga", 0.1623, 0.3283, 0.0035], ["Ga", 0.323, 0.6589, 0.9995], ["Ga", 0.3305, 0.1669, 0.002], ["Ga", 0.4965, 0.4993, 0.0015], ["Ga", 0.6604, 0.829, 0.9969], ["Ga", 0.4943, 0.0032, 0.9984], ["Ga", 0.664, 0.3346, 0.0015], ["Ga", 0.8353, 0.6697, 0.0012], ["Ga", 0.8255, 0.1614, 0.9986], ["N", 0.1613, 0.6665, 0.0141], ["N", 0.3303, 0.0002, 0.0149], ["N", 0.1633, 0.1633, 0.0161], ["N", 0.3302, 0.4982, 0.0152], ["N", 0.4933, 0.8315, 0.0112], ["N", 0.498, 0.3338, 0.0151], ["N", 0.6654, 0.6682, 0.0136], ["N", 0.8275, 0.9953, 0.0122], ["N", 0.6622, 0.1653, 0.0139], ["N", 0.8306, 0.5009, 0.0148], ["N", 0.0009, 0.8365, 0.0155], ["N", 0.9916, 0.3244, 0.0154], ["Ga", 0.1663, 0.6671, 0.0568], ["Ga", 0.3332, 0.9999, 0.057], ["Ga", 0.1661, 0.1656, 0.0578], ["Ga", 0.3333, 0.5001, 0.0574], ["Ga", 0.4994, 0.8334, 0.0554], ["Ga", 0.4999, 0.3335, 0.0573], ["Ga", 0.667, 0.6678, 0.0564], ["Ga", 0.8325, 0.9994, 0.0558], ["Ga", 0.6662, 0.1662, 0.0565], ["Ga", 0.833, 0.5004, 0.0572], ["Ga", 0.0008, 0.8343, 0.0572], ["Ga", 0.9982, 0.3314, 0.0573], ["N", 0.0, 0.5, 0.0708], ["N", 0.1667, 0.8333, 0.0708], ["N", 0.0, 0.0, 0.0708], ["N", 0.1667, 0.3333, 0.0708], ["N", 0.3333, 0.6667, 0.0708], ["N", 0.3333, 0.1667, 0.0708], ["N", 0.5, 0.5, 0.0708], ["N", 0.6667, 0.8333, 0.0708], ["N", 0.5, 0.0, 0.0708], ["N", 0.6667, 0.3333, 0.0708], ["N", 0.8333, 0.6667, 0.0708], ["N", 0.8333, 0.1667, 0.0708], ["Ga", 0.0, 0.5, 0.1136], ["Ga", 0.1667, 0.8333, 0.1136], ["Ga", 0.0, 0.0, 0.1136], ["Ga", 0.1667, 0.3333, 0.1136], ["Ga", 0.3333, 0.6667, 0.1136], ["Ga", 0.3333, 0.1667, 0.1136], ["Ga", 0.5, 0.5, 0.1136], ["Ga", 0.6667, 0.8333, 0.1136], ["Ga", 0.5, 0.0, 0.1136], ["Ga", 0.6667, 0.3333, 0.1136], ["Ga", 0.8333, 0.6667, 0.1136], ["Ga", 0.8333, 0.1667, 0.1136], ["N", 0.1667, 0.6667, 0.1276], ["N", 0.3333, 1.0, 0.1276], ["N", 0.1667, 0.1667, 0.1276], ["N", 0.3333, 0.5, 0.1276], ["N", 0.5, 0.8333, 0.1276], ["N", 0.5, 0.3333, 0.1276], ["N", 0.6667, 0.6667, 0.1276], ["N", 0.8333, 1.0, 0.1276], ["N", 0.6667, 0.1667, 0.1276], ["N", 0.8333, 0.5, 0.1276], ["N", 0.0, 0.8333, 0.1276], ["N", 1.0, 0.3333, 0.1276], ["Ga", 0.1667, 0.6667, 0.1704], ["Ga", 0.3333, 1.0, 0.1704], ["Ga", 0.1667, 0.1667, 0.1704], ["Ga", 0.3333, 0.5, 0.1704], ["Ga", 0.5, 0.8333, 0.1704], ["Ga", 0.5, 0.3333, 0.1704], ["Ga", 0.6667, 0.6667, 0.1704], ["Ga", 0.8333, 1.0, 0.1704], ["Ga", 0.6667, 0.1667, 0.1704], ["Ga", 0.8333, 0.5, 0.1704], ["Ga", 0.0, 0.8333, 0.1704], ["Ga", 1.0, 0.3333, 0.1704], ["N", 0.0, 0.5, 0.1844], ["N", 0.1667, 0.8333, 0.1844], ["N", 0.0, 0.0, 0.1844], ["N", 0.1667, 0.3333, 0.1844], ["N", 0.3333, 0.6667, 0.1844], ["N", 0.3333, 0.1667, 0.1844], ["N", 0.5, 0.5, 0.1844], ["N", 0.6667, 0.8333, 0.1844], ["N", 0.5, 0.0, 0.1844], ["N", 0.6667, 0.3333, 0.1844], ["N", 0.8333, 0.6667, 0.1844], ["N", 0.8333, 0.1667, 0.1844], ["Ga", 0.0, 0.5, 0.2272], ["Ga", 0.1667, 0.8333, 0.2272], ["Ga", 0.0, 0.0, 0.2272], ["Ga", 0.1667, 0.3333, 0.2272], ["Ga", 0.3333, 0.6667, 0.2272], ["Ga", 0.3333, 0.1667, 0.2272], ["Ga", 0.5, 0.5, 0.2272], ["Ga", 0.6667, 0.8333, 0.2272], ["Ga", 0.5, 0.0, 0.2272], ["Ga", 0.6667, 0.3333, 0.2272], ["Ga", 0.8333, 0.6667, 0.2272], ["Ga", 0.8333, 0.1667, 0.2272], ["N", 0.1667, 0.6667, 0.2412], ["N", 0.3333, 1.0, 0.2412], ["N", 0.1667, 0.1667, 0.2412], ["N", 0.3333, 0.5, 0.2412], ["N", 0.5, 0.8333, 0.2412], ["N", 0.5, 0.3333, 0.2412], ["N", 0.6667, 0.6667, 0.2412], ["N", 0.8333, 1.0, 0.2412], ["N", 0.6667, 0.1667, 0.2412], ["N", 0.8333, 0.5, 0.2412], ["N", 0.0, 0.8333, 0.2412], ["N", 1.0, 0.3333, 0.2412], ["H", 0.3333, 1.0, 0.2635], ["H", 0.1667, 0.1667, 0.2635], ["H", 0.3333, 0.5, 0.2635], ["H", 0.5, 0.8333, 0.2635], ["H", 0.6667, 0.6667, 0.2635], ["H", 0.6667, 0.1667, 0.2635], ["H", 0.8333, 0.5, 0.2635], ["H", 0.0, 0.8333, 0.2635], ["H", 1.0, 0.3333, 0.2635], ["Ta", 0.6401, 0.6501, 0.6765], ["O", 0.2637, 0.4148, 0.7801], ["O", 0.2518, 0.2126, 0.8669], ["O", 0.3964, 0.068, 0.8922], ["Ta", 0.3257, 0.9504, 0.9292], ["O", 0.1592, 0.7241, 0.7494], ["O", 0.0953, 0.8961, 0.7777], ["Ti", 0.6228, 0.5124, 0.8408], ["Ti", 0.2035, 0.0381, 0.8707], ["O", 0.7997, 0.7863, 0.6984], ["O", 0.8831, 0.7152, 0.963], ["O", 0.5565, 0.5621, 0.7519], ["O", 0.9723, 0.966, 0.6554], ["O", 0.5766, 0.3095, 0.851], ["O", 0.6304, 0.5529, 0.9153], ["O", 0.9003, 0.7956, 0.908], ["Ti", 0.2745, 0.4554, 0.6888], ["O", 0.7996, 0.2382, 0.8043], ["O", 0.7628, 0.9374, 0.8456], ["O", 0.4592, 0.0309, 0.9599], ["O", 0.1309, 0.5453, 0.908], ["O", 0.3728, 0.2052, 0.6543], ["O", 0.4875, 0.9973, 0.6543], ["O", 0.4642, 0.5977, 0.6923], ["O", 0.3191, 0.0939, 0.7523], ["O", 0.2669, 0.5949, 0.9619], ["Ti", 0.1295, 0.2313, 0.79], ["O", 0.4, 0.6738, 0.8107], ["Ti", 0.6786, 0.513, 0.7401], ["O", 0.4908, 0.1459, 0.7931], ["O", 0.6433, 0.7995, 0.9003], ["O", 0.6663, 0.8073, 0.6524], ["O", 0.3295, 0.1998, 0.9624], ["Ti", 0.9692, 0.8161, 0.6752], ["Ti", 0.8234, 0.1136, 0.8339], ["O", 0.8605, 0.0137, 0.9092], ["Ti", 0.0981, 0.1277, 0.7195], ["O", 0.6356, 0.3131, 0.9091], ["Ti", 0.5027, 0.9916, 0.692], ["O", 0.6572, 0.1011, 0.9075], ["O", 0.0284, 0.0143, 0.9598], ["Ta", 0.0295, 0.3729, 0.8815], ["O", 0.2448, 0.3023, 0.7102], ["Ta", 0.0354, 0.7867, 0.7413], ["O", 0.1996, 0.4376, 0.8606], ["O", 0.6391, 0.8165, 0.9558], ["O", 0.1462, 0.3041, 0.9635], ["Ta", 0.8286, 0.8541, 0.8757], ["O", 0.0577, 0.1383, 0.757], ["O", 0.3238, 0.8626, 0.7907], ["Ta", 0.6494, 0.2555, 0.8162], ["Ta", 0.1532, 0.6602, 0.6769], ["Ta", 0.4347, 0.5724, 0.7811], ["O", 0.318, 0.751, 0.8585], ["Ti", 0.5495, 0.6535, 0.9278], ["O", 0.5065, 0.9975, 0.7433], ["Ti", 0.1241, 0.4503, 0.9437], ["O", 0.3725, 0.3196, 0.9163], ["O", 0.0141, 0.5275, 0.6535], ["O", 0.0729, 0.7118, 0.8298], ["O", 0.9791, 0.4429, 0.964], ["O", 0.5497, 0.5392, 0.8082], ["Ta", 0.2562, 0.7164, 0.8194], ["O", 0.6657, 0.3155, 0.6516], ["Ti", 0.0052, 0.8519, 0.9402], ["Ti", 0.354, 0.8141, 0.7454], ["O", 0.0173, 0.9551, 0.8629], ["Ti", 0.2949, 0.7083, 0.8971], ["O", 0.178, 0.0269, 0.9163], ["O", 0.7641, 0.1226, 0.9588], ["O", 0.0723, 0.9429, 0.7151], ["O", 0.1926, 0.7986, 0.9051], ["O", 0.9453, 0.1049, 0.7029], ["Ti", 0.197, 0.1931, 0.9377], ["O", 0.3841, 0.5823, 0.9082], ["O", 0.6342, 0.3446, 0.7546], ["O", 0.5088, 0.5107, 0.9613], ["O", 0.1124, 0.5343, 0.807], ["O", 0.4262, 0.8498, 0.9208], ["O", 0.9084, 0.1947, 0.867], ["O", 0.9452, 0.455, 0.8582], ["O", 0.018, 0.6995, 0.7018], ["O", 0.5155, 0.1741, 0.7035], ["O", 0.244, 0.1733, 0.8035], ["Ti", 0.5747, 0.179, 0.8806], ["O", 0.9043, 0.3322, 0.9159], ["Ti", 0.7029, 0.9668, 0.9245], ["O", 0.8215, 0.1189, 0.6517], ["O", 0.2692, 0.9926, 0.8363], ["Ti", 0.7458, 0.2566, 0.9351], ["O", 0.3024, 0.6877, 0.6527], ["O", 0.548, 0.4876, 0.6503], ["O", 0.2094, 0.3803, 0.6542], ["O", 0.6415, 0.4861, 0.7007], ["O", 0.8566, 0.6507, 0.7525], ["Ta", 0.2717, 0.022, 0.7951], ["Ti", 0.8053, 0.9934, 0.6769], ["O", 0.9868, 0.1655, 0.8146], ["Ti", 0.9588, 0.5341, 0.8231], ["O", 0.8266, 0.6737, 0.6533], ["Ti", 0.5457, 0.3935, 0.9354], ["O", 0.6429, 0.1257, 0.8466], ["O", 0.1383, 0.3113, 0.9106], ["O", 0.7603, 0.4629, 0.815], ["O", 0.4803, 0.4819, 0.864], ["O", 0.6652, 0.3456, 0.961], ["O", 0.1755, 0.8602, 0.9596], ["O", 0.1715, 0.5327, 0.7023], ["O", 0.4142, 0.6979, 0.7537], ["Ti", 0.3157, 0.394, 0.8824], ["O", 0.6501, 0.9672, 0.6971], ["Ti", 0.5344, 0.3133, 0.6725], ["Ti", 0.4978, 0.159, 0.745], ["O", 0.333, 0.8303, 0.7043], ["O", 0.7566, 0.6801, 0.8557], ["O", 0.1282, 0.8188, 0.6546]]}, "structure_after_r2scan": {"lattice_angstrom": [[9.567, 5.524, 0.0], [-9.567, 5.524, 0.0], [0.0, 0.0, 45.726]], "sites_fractional": [["Ga", 0.0025, 0.5015, 0.6138], ["Ga", 0.166, 0.8326, 0.6136], ["Ga", 0.9996, 0.9974, 0.6142], ["Ga", 0.173, 0.3384, 0.6152], ["Ga", 0.3336, 0.6693, 0.6134], ["Ga", 0.3387, 0.1693, 0.615], ["Ga", 0.5048, 0.4966, 0.6115], ["Ga", 0.6682, 0.8311, 0.612], ["Ga", 0.5017, 0.0001, 0.6144], ["Ga", 0.6695, 0.3312, 0.6115], ["Ga", 0.8344, 0.6653, 0.6125], ["Ga", 0.8347, 0.1629, 0.6129], ["N", 0.1671, 0.6677, 0.5987], ["N", 0.3339, 0.0001, 0.6006], ["N", 0.1686, 0.1674, 0.6017], ["N", 0.3392, 0.504, 0.5998], ["N", 0.5023, 0.8343, 0.5998], ["N", 0.5022, 0.3303, 0.5979], ["N", 0.6691, 0.6656, 0.5983], ["N", 0.8355, 0.9969, 0.5987], ["N", 0.6689, 0.1637, 0.5992], ["N", 0.836, 0.4998, 0.5994], ["N", 0.0009, 0.8331, 0.5991], ["N", 0.003, 0.3335, 0.6009], ["Ga", 0.1666, 0.6671, 0.5567], ["Ga", 0.3333, 0.0002, 0.5575], ["Ga", 0.167, 0.1668, 0.5579], ["Ga", 0.334, 0.5008, 0.5571], ["Ga", 0.5001, 0.8336, 0.5571], ["Ga", 0.4999, 0.3325, 0.5561], ["Ga", 0.6672, 0.6667, 0.5562], ["Ga", 0.834, 0.9995, 0.5566], ["Ga", 0.6667, 0.1657, 0.5567], ["Ga", 0.8341, 0.5003, 0.5567], ["Ga", 0.0003, 0.8336, 0.5568], ["Ga", 0.0007, 0.3336, 0.5575], ["N", 0.0, 0.5, 0.5428], ["N", 0.1667, 0.8333, 0.5428], ["N", 0.0, 0.0, 0.5428], ["N", 0.1667, 0.3333, 0.5428], ["N", 0.3333, 0.6667, 0.5428], ["N", 0.3333, 0.1667, 0.5428], ["N", 0.5, 0.5, 0.5428], ["N", 0.6667, 0.8333, 0.5428], ["N", 0.5, 0.0, 0.5428], ["N", 0.6667, 0.3333, 0.5428], ["N", 0.8333, 0.6667, 0.5428], ["N", 0.8333, 0.1667, 0.5428], ["Ga", 0.0, 0.5, 0.5], ["Ga", 0.1667, 0.8333, 0.5], ["Ga", 0.0, 0.0, 0.5], ["Ga", 0.1667, 0.3333, 0.5], ["Ga", 0.3333, 0.6667, 0.5], ["Ga", 0.3333, 0.1667, 0.5], ["Ga", 0.5, 0.5, 0.5], ["Ga", 0.6667, 0.8333, 0.5], ["Ga", 0.5, 0.0, 0.5], ["Ga", 0.6667, 0.3333, 0.5], ["Ga", 0.8333, 0.6667, 0.5], ["Ga", 0.8333, 0.1667, 0.5], ["N", 0.1667, 0.6667, 0.486], ["N", 0.3333, 1.0, 0.486], ["N", 0.1667, 0.1667, 0.486], ["N", 0.3333, 0.5, 0.486], ["N", 0.5, 0.8333, 0.486], ["N", 0.5, 0.3333, 0.486], ["N", 0.6667, 0.6667, 0.486], ["N", 0.8333, 1.0, 0.486], ["N", 0.6667, 0.1667, 0.486], ["N", 0.8333, 0.5, 0.486], ["N", 0.0, 0.8333, 0.486], ["N", 1.0, 0.3333, 0.486], ["Ga", 0.1667, 0.6667, 0.4432], ["Ga", 0.3333, 1.0, 0.4432], ["Ga", 0.1667, 0.1667, 0.4432], ["Ga", 0.3333, 0.5, 0.4432], ["Ga", 0.5, 0.8333, 0.4432], ["Ga", 0.5, 0.3333, 0.4432], ["Ga", 0.6667, 0.6667, 0.4432], ["Ga", 0.8333, 1.0, 0.4432], ["Ga", 0.6667, 0.1667, 0.4432], ["Ga", 0.8333, 0.5, 0.4432], ["Ga", 0.0, 0.8333, 0.4432], ["Ga", 1.0, 0.3333, 0.4432], ["N", 0.0, 0.5, 0.4292], ["N", 0.1667, 0.8333, 0.4292], ["N", 0.0, 0.0, 0.4292], ["N", 0.1667, 0.3333, 0.4292], ["N", 0.3333, 0.6667, 0.4292], ["N", 0.3333, 0.1667, 0.4292], ["N", 0.5, 0.5, 0.4292], ["N", 0.6667, 0.8333, 0.4292], ["N", 0.5, 0.0, 0.4292], ["N", 0.6667, 0.3333, 0.4292], ["N", 0.8333, 0.6667, 0.4292], ["N", 0.8333, 0.1667, 0.4292], ["Ga", 0.0, 0.5, 0.3864], ["Ga", 0.1667, 0.8333, 0.3864], ["Ga", 0.0, 0.0, 0.3864], ["Ga", 0.1667, 0.3333, 0.3864], ["Ga", 0.3333, 0.6667, 0.3864], ["Ga", 0.3333, 0.1667, 0.3864], ["Ga", 0.5, 0.5, 0.3864], ["Ga", 0.6667, 0.8333, 0.3864], ["Ga", 0.5, 0.0, 0.3864], ["Ga", 0.6667, 0.3333, 0.3864], ["Ga", 0.8333, 0.6667, 0.3864], ["Ga", 0.8333, 0.1667, 0.3864], ["N", 0.1667, 0.6667, 0.3724], ["N", 0.3333, 1.0, 0.3724], ["N", 0.1667, 0.1667, 0.3724], ["N", 0.3333, 0.5, 0.3724], ["N", 0.5, 0.8333, 0.3724], ["N", 0.5, 0.3333, 0.3724], ["N", 0.6667, 0.6667, 0.3724], ["N", 0.8333, 1.0, 0.3724], ["N", 0.6667, 0.1667, 0.3724], ["N", 0.8333, 0.5, 0.3724], ["N", 0.0, 0.8333, 0.3724], ["N", 1.0, 0.3333, 0.3724], ["H", 0.3333, 1.0, 0.3501], ["H", 0.1667, 0.1667, 0.3501], ["H", 0.3333, 0.5, 0.3501], ["H", 0.5, 0.8333, 0.3501], ["H", 0.6667, 0.6667, 0.3501], ["H", 0.6667, 0.1667, 0.3501], ["H", 0.8333, 0.5, 0.3501], ["H", 0.0, 0.8333, 0.3501], ["H", 1.0, 0.3333, 0.3501], ["Ga", 0.9927, 0.4947, 0.0009], ["Ga", 0.1672, 0.8372, 0.0001], ["Ga", 0.0024, 0.0033, 0.0], ["Ga", 0.1644, 0.3299, 0.0026], ["Ga", 0.3219, 0.6584, 0.999], ["Ga", 0.3319, 0.1681, 0.0025], ["Ga", 0.5007, 0.5019, 0.0007], ["Ga", 0.6629, 0.8319, 0.9971], ["Ga", 0.4963, 0.0045, 0.9988], ["Ga", 0.665, 0.3356, 0.0017], ["Ga", 0.8372, 0.6723, 0.0008], ["Ga", 0.8285, 0.1637, 0.9991], ["N", 0.1601, 0.6661, 0.0135], ["N", 0.3316, 0.0012, 0.015], ["N", 0.1647, 0.1657, 0.0159], ["N", 0.3329, 0.4994, 0.0144], ["N", 0.4935, 0.8314, 0.0111], ["N", 0.4996, 0.3358, 0.0149], ["N", 0.6677, 0.6707, 0.0135], ["N", 0.8303, 0.9975, 0.0123], ["N", 0.6645, 0.1669, 0.0141], ["N", 0.8318, 0.5029, 0.0146], ["N", 0.0035, 0.8388, 0.015], ["N", 0.9953, 0.3285, 0.0149], ["Ga", 0.1658, 0.6669, 0.0565], ["Ga", 0.3331, 0.9998, 0.0571], ["Ga", 0.166, 0.166, 0.0577], ["Ga", 0.3337, 0.5002, 0.0569], ["Ga", 0.4993, 0.8331, 0.0554], ["Ga", 0.5002, 0.334, 0.0573], ["Ga", 0.6673, 0.6679, 0.0563], ["Ga", 0.8329, 0.9995, 0.0559], ["Ga", 0.6664, 0.1664, 0.0566], ["Ga", 0.8334, 0.5008, 0.057], ["Ga", 0.0011, 0.8345, 0.057], ["Ga", 0.9988, 0.3322, 0.0571], ["N", 0.0, 0.5, 0.0708], ["N", 0.1667, 0.8333, 0.0708], ["N", 0.0, 0.0, 0.0708], ["N", 0.1667, 0.3333, 0.0708], ["N", 0.3333, 0.6667, 0.0708], ["N", 0.3333, 0.1667, 0.0708], ["N", 0.5, 0.5, 0.0708], ["N", 0.6667, 0.8333, 0.0708], ["N", 0.5, 0.0, 0.0708], ["N", 0.6667, 0.3333, 0.0708], ["N", 0.8333, 0.6667, 0.0708], ["N", 0.8333, 0.1667, 0.0708], ["Ga", 0.0, 0.5, 0.1136], ["Ga", 0.1667, 0.8333, 0.1136], ["Ga", 0.0, 0.0, 0.1136], ["Ga", 0.1667, 0.3333, 0.1136], ["Ga", 0.3333, 0.6667, 0.1136], ["Ga", 0.3333, 0.1667, 0.1136], ["Ga", 0.5, 0.5, 0.1136], ["Ga", 0.6667, 0.8333, 0.1136], ["Ga", 0.5, 0.0, 0.1136], ["Ga", 0.6667, 0.3333, 0.1136], ["Ga", 0.8333, 0.6667, 0.1136], ["Ga", 0.8333, 0.1667, 0.1136], ["N", 0.1667, 0.6667, 0.1276], ["N", 0.3333, 1.0, 0.1276], ["N", 0.1667, 0.1667, 0.1276], ["N", 0.3333, 0.5, 0.1276], ["N", 0.5, 0.8333, 0.1276], ["N", 0.5, 0.3333, 0.1276], ["N", 0.6667, 0.6667, 0.1276], ["N", 0.8333, 1.0, 0.1276], ["N", 0.6667, 0.1667, 0.1276], ["N", 0.8333, 0.5, 0.1276], ["N", 0.0, 0.8333, 0.1276], ["N", 1.0, 0.3333, 0.1276], ["Ga", 0.1667, 0.6667, 0.1704], ["Ga", 0.3333, 1.0, 0.1704], ["Ga", 0.1667, 0.1667, 0.1704], ["Ga", 0.3333, 0.5, 0.1704], ["Ga", 0.5, 0.8333, 0.1704], ["Ga", 0.5, 0.3333, 0.1704], ["Ga", 0.6667, 0.6667, 0.1704], ["Ga", 0.8333, 1.0, 0.1704], ["Ga", 0.6667, 0.1667, 0.1704], ["Ga", 0.8333, 0.5, 0.1704], ["Ga", 0.0, 0.8333, 0.1704], ["Ga", 1.0, 0.3333, 0.1704], ["N", 0.0, 0.5, 0.1844], ["N", 0.1667, 0.8333, 0.1844], ["N", 0.0, 0.0, 0.1844], ["N", 0.1667, 0.3333, 0.1844], ["N", 0.3333, 0.6667, 0.1844], ["N", 0.3333, 0.1667, 0.1844], ["N", 0.5, 0.5, 0.1844], ["N", 0.6667, 0.8333, 0.1844], ["N", 0.5, 0.0, 0.1844], ["N", 0.6667, 0.3333, 0.1844], ["N", 0.8333, 0.6667, 0.1844], ["N", 0.8333, 0.1667, 0.1844], ["Ga", 0.0, 0.5, 0.2272], ["Ga", 0.1667, 0.8333, 0.2272], ["Ga", 0.0, 0.0, 0.2272], ["Ga", 0.1667, 0.3333, 0.2272], ["Ga", 0.3333, 0.6667, 0.2272], ["Ga", 0.3333, 0.1667, 0.2272], ["Ga", 0.5, 0.5, 0.2272], ["Ga", 0.6667, 0.8333, 0.2272], ["Ga", 0.5, 0.0, 0.2272], ["Ga", 0.6667, 0.3333, 0.2272], ["Ga", 0.8333, 0.6667, 0.2272], ["Ga", 0.8333, 0.1667, 0.2272], ["N", 0.1667, 0.6667, 0.2412], ["N", 0.3333, 1.0, 0.2412], ["N", 0.1667, 0.1667, 0.2412], ["N", 0.3333, 0.5, 0.2412], ["N", 0.5, 0.8333, 0.2412], ["N", 0.5, 0.3333, 0.2412], ["N", 0.6667, 0.6667, 0.2412], ["N", 0.8333, 1.0, 0.2412], ["N", 0.6667, 0.1667, 0.2412], ["N", 0.8333, 0.5, 0.2412], ["N", 0.0, 0.8333, 0.2412], ["N", 1.0, 0.3333, 0.2412], ["H", 0.3333, 1.0, 0.2635], ["H", 0.1667, 0.1667, 0.2635], ["H", 0.3333, 0.5, 0.2635], ["H", 0.5, 0.8333, 0.2635], ["H", 0.6667, 0.6667, 0.2635], ["H", 0.6667, 0.1667, 0.2635], ["H", 0.8333, 0.5, 0.2635], ["H", 0.0, 0.8333, 0.2635], ["H", 1.0, 0.3333, 0.2635], ["Ta", 0.6482, 0.652, 0.6769], ["O", 0.2788, 0.4215, 0.7789], ["O", 0.2745, 0.2229, 0.8665], ["O", 0.4181, 0.083, 0.8938], ["Ta", 0.3375, 0.9584, 0.929], ["O", 0.1723, 0.7282, 0.7493], ["O", 0.1135, 0.9049, 0.7773], ["Ti", 0.6414, 0.5242, 0.8412], ["Ti", 0.217, 0.0459, 0.8708], ["O", 0.8092, 0.7898, 0.6984], ["O", 0.8819, 0.7144, 0.9623], ["O", 0.5726, 0.5702, 0.7515], ["O", 0.9791, 0.9655, 0.6549], ["O", 0.5973, 0.3237, 0.8521], ["O", 0.6513, 0.5672, 0.9146], ["O", 0.9166, 0.8037, 0.9071], ["Ti", 0.2831, 0.4548, 0.6884], ["O", 0.8116, 0.2457, 0.8045], ["O", 0.7741, 0.9434, 0.8452], ["O", 0.4647, 0.034, 0.9606], ["O", 0.1468, 0.5503, 0.9072], ["O", 0.3816, 0.207, 0.6541], ["O", 0.4973, 0.0002, 0.6543], ["O", 0.4712, 0.6003, 0.6919], ["O", 0.3362, 0.1019, 0.7523], ["O", 0.2498, 0.5886, 0.9621], ["Ti", 0.1441, 0.2376, 0.7892], ["O", 0.417, 0.6824, 0.81], ["Ti", 0.694, 0.52, 0.7399], ["O", 0.5059, 0.1544, 0.7938], ["O", 0.6609, 0.8134, 0.9003], ["O", 0.6745, 0.8089, 0.6525], ["O", 0.3258, 0.1955, 0.9631], ["Ti", 0.9793, 0.8176, 0.675], ["Ti", 0.8368, 0.1192, 0.8329], ["O", 0.8789, 0.0268, 0.9087], ["Ti", 0.1123, 0.1306, 0.7186], ["O", 0.6742, 0.337, 0.9091], ["Ti", 0.5132, 0.9952, 0.6922], ["O", 0.6778, 0.1158, 0.9087], ["O", 0.032, 0.0155, 0.9594], ["Ta", 0.0513, 0.3807, 0.8797], ["O", 0.2618, 0.3022, 0.7089], ["Ta", 0.05, 0.7927, 0.7416], ["O", 0.2202, 0.443, 0.8592], ["O", 0.6522, 0.8262, 0.9559], ["O", 0.1438, 0.3032, 0.9625], ["Ta", 0.8432, 0.8668, 0.8759], ["O", 0.076, 0.1447, 0.7562], ["O", 0.3391, 0.8696, 0.7907], ["Ta", 0.6642, 0.2653, 0.8172], ["Ta", 0.1612, 0.6598, 0.6773], ["Ta", 0.4501, 0.5785, 0.781], ["O", 0.3352, 0.7553, 0.8586], ["Ti", 0.5683, 0.6656, 0.9277], ["O", 0.5201, 0.0029, 0.7432], ["Ti", 0.1163, 0.4427, 0.9426], ["O", 0.3915, 0.3251, 0.9168], ["O", 0.0222, 0.5294, 0.6536], ["O", 0.0914, 0.7222, 0.8296], ["O", 0.9577, 0.4319, 0.9623], ["O", 0.5635, 0.5427, 0.8082], ["Ta", 0.2729, 0.7235, 0.8196], ["O", 0.6731, 0.3206, 0.6516], ["Ti", 0.0103, 0.8534, 0.9407], ["Ti", 0.3678, 0.8196, 0.7457], ["O", 0.0324, 0.9707, 0.8626], ["Ti", 0.3094, 0.7161, 0.8975], ["O", 0.1903, 0.0337, 0.9158], ["O", 0.7787, 0.1335, 0.959], ["O", 0.0862, 0.9467, 0.7144], ["O", 0.2087, 0.8082, 0.9037], ["O", 0.9602, 0.1097, 0.7021], ["Ti", 0.2061, 0.196, 0.9372], ["O", 0.4031, 0.5929, 0.9087], ["O", 0.6496, 0.3521, 0.7541], ["O", 0.5223, 0.5173, 0.9605], ["O", 0.1277, 0.542, 0.8069], ["O", 0.4387, 0.8585, 0.9213], ["O", 0.9299, 0.2034, 0.8651], ["O", 0.9642, 0.4647, 0.8582], ["O", 0.03, 0.7037, 0.7017], ["O", 0.5271, 0.1774, 0.7033], ["O", 0.2585, 0.1802, 0.8032], ["Ti", 0.5986, 0.1934, 0.8825], ["O", 0.9313, 0.3307, 0.9152], ["Ti", 0.7222, 0.9818, 0.925], ["O", 0.8302, 0.1187, 0.6515], ["O", 0.2836, 0.9988, 0.8367], ["Ti", 0.7791, 0.2823, 0.9372], ["O", 0.309, 0.6909, 0.6524], ["O", 0.5543, 0.4907, 0.6503], ["O", 0.2159, 0.3815, 0.6539], ["O", 0.6514, 0.4902, 0.7006], ["O", 0.8715, 0.6568, 0.7527], ["Ta", 0.2886, 0.0298, 0.7956], ["Ti", 0.8155, 0.9949, 0.6771], ["O", 0.9948, 0.1652, 0.8122], ["Ti", 0.9757, 0.5448, 0.8231], ["O", 0.834, 0.6751, 0.6533], ["Ti", 0.5674, 0.4073, 0.9343], ["O", 0.66, 0.138, 0.8478], ["O", 0.1595, 0.3201, 0.9095], ["O", 0.7776, 0.4724, 0.8151], ["O", 0.4997, 0.4947, 0.8645], ["O", 0.6696, 0.348, 0.9614], ["O", 0.1798, 0.8608, 0.9588], ["O", 0.179, 0.5306, 0.7021], ["O", 0.4291, 0.7038, 0.7531], ["Ti", 0.335, 0.401, 0.8827], ["O", 0.6614, 0.971, 0.6972], ["Ti", 0.5418, 0.3155, 0.6728], ["Ti", 0.5138, 0.1657, 0.745], ["O", 0.3448, 0.8334, 0.7042], ["O", 0.7744, 0.6939, 0.8552], ["O", 0.1342, 0.8191, 0.6541]]}, "definitions": "The barrier for holes is the channel's valence edge less the insulator's, and that for electrons is the insulator's conduction edge less the channel's. By our own rule, the glass's valence edge passes over one filled level for every 20 anions, which in oxides usually puts it 0.2 to 0.7 eV under the highest, and with nitrogen can put it further. Its conduction edge passes over up to as many empty levels that are spread over fewer than ten atoms.", "run_times": ["r²SCAN and HSE06 on the channel's crystal (4 atoms): 11 s on 16 vCPUs (Intel Xeon).", "melt, quench and vibrations of the glass with PET-MAD, 6 runs (104 atoms): 1,724 to 2,009 s each on 4 vCPUs (AMD EPYC).", "r²SCAN relaxation of the glass in the DFT code, 6 runs (104 atoms): 278 to 1,046 s each on 16 vCPUs (AMD EPYC, Intel Xeon).", "levels of the glass in the DFT code, once with HSE06 and twice with dielectric-dependent PBE0, 6 runs (104 atoms): 408 to 972 s each on 16 vCPUs (AMD EPYC, Intel Xeon).", "melt and quench of the insulator on the channel with PET-MAD, 10 runs (284 atoms): 554 to 1,378 s each on 16 vCPUs (AMD EPYC, Intel Xeon).", "r²SCAN relaxation of the stack in the DFT code, 10 runs (374 atoms): 378 to 1,864 s each on 16 vCPUs (Intel Xeon)."]}